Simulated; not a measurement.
{"formula": "FeGeIrO6", "space_group": "P-31c", "property": "a calculation that gave no result", "of": {"calculation": "magnetocrystalline anisotropy", "settings": {"functional": "r2SCAN", "self-consistent": false}}, "method": {"name": "magnetocrystalline anisotropy, for the crystal as relaxed in r²SCAN+U (U = 2.5 eV on Fe)", "program": "dft"}, "notes": ["The remaining notes are on the crystal's structure and ground state.", "The magnetic orders were compared without spin–orbit coupling, which is strong on Ir, and can change which is lowest.", "r²SCAN+U can choose the wrong magnetic order, or give one to a crystal that really has none."], "caution": "The crystal's structure or ground state is in some doubt; see the notes after the results.", "structure": {"cell": {"a": 4.969, "c": 8.597}, "sites": [["Fe", "2b", 0, 0, 0], ["Ge", "2c", "1/3", "2/3", 0.25], ["Ir", "2d", "2/3", "1/3", 0.25], ["O", "12i", 0.0095, 0.3496, 0.131]], "relaxed_in": "r²SCAN+U (U = 2.5 eV on Fe)", "starting_structure": "a calculated one from the Alexandria database"}, "ground_state": {"method": "r²SCAN+U", "program": "dft", "energy_above_hull_meV_per_atom": 86, "magnetic_order": "ferrimagnetic"}, "notes_on_the_results": {"notes": ["The anisotropy is not settled, since the spins' response to spin–orbit coupling comes out unstable. An unstable response may be the method's fault, or the calculated collinear order may be no minimum.", "The remaining notes are on the crystal's structure and ground state.", "The Ir ions lie on a symmetry axis and, by a rough count from the net moment, may have their d level partly filled, and no run started from a Jahn–Teller distortion that alternates from ion to ion. So r²SCAN+U could have missed a gap that needs such a distortion, or an order of the orbitals or charges.", "The crystal comes out as a metal with its U, which suits insulators: a U favours moments, and an order of charges or orbitals that would open a gap can be missed.", "Spin–orbit coupling takes the ground state's density of states at the Fermi level from 0.17 to 0.12 per eV per atom."]}, "run_times": {"this_calculation": ["r²SCAN single point with force-theorem magnetic anisotropy, stopped by an error, 3 runs (18 atoms, 320 k-points, spin-polarised): 47 to 59 s each on 16 vCPUs (AMD EPYC), summing to 2.6 min."]}}